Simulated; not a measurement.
{"formula": "LiNiH3", "space_group": "Pm-3m", "property": "Seebeck coefficient against doping and temperature", "of": {"carriers": "electrons"}, "method": {"name": "Boltzmann equation at a constant relaxation time, on HSE06's bands with spin–orbit coupling, as our own script fitted them to its levels and r²SCAN's", "program": "The DFT code and BoltzTraP2 26.3.1", "known_error": "In our tests on five undoped semimetals at 300 K, it had the wrong sign in two, and missed the measured coefficients by 8 to 79 μV/K, while it gave another, Fe₂VAl, a false gap of about 1 eV. In later tests with the DFT code on ScAs and WSi₂, whose bands overlap by over 1 eV, it had the right signs, and missed their small coefficients by up to 7 μV/K. Our only test on a doped crystal whose bands overlap by over 0.1 eV in r²SCAN was Cu₃SbSe₄, which is really a semiconductor, and there it missed measured coefficients by up to 370 μV/K."}, "notes": ["Each mass is that of one parabolic band with as many electrons and the same conductivity or Seebeck coefficient. Those are of the electrons alone, and count the undoped crystal's own among them.", "While one sign of carrier conducts, the coefficient depends on how the relaxation time changes with energy, and not on its length. The second set of values has scattering in proportion to the density of states, which in doped crystals missed measurements by more, nearly always falling short, and sometimes had the wrong sign. Among undoped semimetals it had the measured sign in CoSi, NbP, NbAs, TaAs and ScAs, but on r²SCAN's bands not in Fe₂VAl.", "Doping only moves the Fermi level in the static crystal's bands, which is crude at 10²¹ per cm³. Phonon drag and polarons are left out, and whether the crystal can be so doped or so heated isn't calculated."], "caution": "Some of these results are doubtful; see the notes after them.", "values": {"net_doping_per_cm3": [1e+18, 1e+19, 1e+20, 1e+21], "seebeck_coefficient_microvolt_per_K": {"300 K": [-4, -4, -3, 1], "600 K": [-3, -3, -3, -2], "900 K": [-4, -4, -4, -4]}, "seebeck_coefficient_with_scattering_by_density_of_states_microvolt_per_K": {"300 K": [-4, -4, -3, -2], "600 K": [-5, -5, -5, -5], "900 K": [-8, -8, -8, -8]}, "conductivity_over_relaxation_time_1e18_per_ohm_m_s": {"300 K": [920, 920, 920, 920], "600 K": [920, 920, 920, 930], "900 K": [920, 920, 920, 930]}, "undoped_seebeck_coefficient_microvolt_per_K": {"300 K": -4, "600 K": -3, "900 K": -4}, "undoped_seebeck_coefficient_with_scattering_by_density_of_states_microvolt_per_K": {"300 K": -4, "600 K": -5, "900 K": -8}, "undoped_conductivity_over_relaxation_time_1e18_per_ohm_m_s": {"300 K": 920, "600 K": 920, "900 K": 920}, "undoped_carriers_of_each_sign_per_cm3": {"300 K": 1e+22, "600 K": 1e+22, "900 K": 1e+22}, "fermi_level_above_the_conduction_band_bottom_eV": {"300 K": [2.46, 2.46, 2.47, 2.52], "600 K": [2.46, 2.46, 2.47, 2.52], "900 K": [2.46, 2.46, 2.47, 2.52]}, "conductivity_mass_in_electron_masses": {"300 K": [0.72, 0.72, 0.72, 0.73], "600 K": [0.72, 0.72, 0.72, 0.73], "900 K": [0.72, 0.72, 0.72, 0.73]}, "seebeck_mass_in_electron_masses": {"300 K": [0.91, 0.91, 0.91, 0.88], "600 K": [0.92, 0.92, 0.91, 0.89], "900 K": [0.92, 0.92, 0.92, 0.89]}, "highest_power_factor_over_relaxation_time_1e10_W_per_m_K2_s": {"300 K": 1.3, "600 K": 0.62, "900 K": 1.4}, "doping_at_that_power_factor_per_cm3": {"300 K": 1e+17, "600 K": 1e+17, "900 K": 1e+17}, "seebeck_coefficient_at_that_power_factor_microvolt_per_K": {"300 K": -4, "600 K": -3, "900 K": -4}, "overlap_of_these_bands_eV": 7.92}, "structure": {"cell": {"a": 3.216}, "sites": [["Li", "1a", 0, 0, 0], ["Ni", "1b", 0.5, 0.5, 0.5], ["H", "3c", 0, 0.5, 0.5]], "relaxed_in": "r²SCAN", "starting_structure": "a calculated one from the Materials Cloud three-dimensional crystals database, as copied in the data set Massive Atomic Diversity"}, "ground_state": {"method": "r²SCAN", "program": "dft", "energy_above_hull_meV_per_atom": 0, "magnetic_order": "none"}, "notes_on_the_results": {"notes": ["The bands are r²SCAN's, corrected by a fit to HSE06's own levels at 61 k-points. Near the edges the fit misses a point that is left out of it by about 22 meV, on average.", "The bands have an overlap of 7.92 eV, against an overlap of 6.69 eV in r²SCAN with spin–orbit coupling. A narrow gap or an overlap can change much with the method, and these results with it.", "Within 0.3 eV of their bottom, the conduction bands have minima at R (one valley). Valleys with a barrier of under 15 meV between them count as one.", "BoltzTraP2 interpolated the bands from 787 k-points that symmetry leaves distinct, and misses further points in and around the overlap by about 4 meV.", "If the real crystal has a gap, even HSE06 may leave it too narrow or closed, since the structure was relaxed without one, which can move the bonds that set it.", "The undoped crystal's own electrons and holes change the coefficient by 10 μV/K or more up to 10²¹ per cm³ at 300 K, up to 10²¹ at 600 K and up to 10²¹ at 900 K, and the second set's often at heavier doping and lower temperature too. Those values, of which some even have their sign reversed, hang on the overlap, and on giving electrons and holes the same relaxation time.", "The undoped values hang on the overlap, and the coefficient above all on the assumption that electrons and holes have the same relaxation time.", "The highest power factor is sought among the dopings of 10¹⁷ to 10²¹ per cm³ that give the coefficient the carriers' own sign, and leave the Fermi level within 0.5 eV of the overlap. At 300, 600 and 900 K it is still rising at one of those limits. At 300, 600 and 900 K its coefficient is under 100 μV/K in size, so the carriers' own conduction of heat would leave a poor thermoelectric."]}, "run_times": {"this_property": ["r²SCAN+SOC single point with band energies, 4 runs (5 atoms, 1,458 k-points): from 7 s (bands at 66 k-points) to 13 s (bands at 55 k-points) on 4 vCPUs (AMD EPYC), summing to 35 s.", "r²SCAN+SOC single point with band energies, 3 runs (5 atoms, 1,458 k-points): from 5 s (bands at 244 k-points) to 8 s (bands at 266 k-points) on 16 vCPUs (AMD EPYC), summing to 20 s.", "Gaussian-process model of a hybrid's correction to the bands, 4 runs: 2 s each on 4 vCPUs (AMD EPYC), summing to 8 s.", "HSE06+SOC single point with band energies, 3 runs (5 atoms, 256 k-points, light settings): from 12 s (bands at 5 k-points) to 14 s (bands at 9 k-points) on 16 vCPUs (AMD EPYC), summing to 40 s.", "BoltzTraP2, band interpolation and Boltzmann transport (5 atoms, 9 bands, 787 irreducible k-points): 68 s on 4 vCPUs (AMD EPYC).", "BoltzTraP2, band interpolation and search for valleys (5 atoms, 9 bands, 787 irreducible k-points): 55 s on 4 vCPUs (AMD EPYC).", "Together these used 27 vCPU-minutes."]}}